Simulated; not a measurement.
{"formula": "MoNi6Zn", "space_group": "Pmm2", "property": "Bader charges", "method": {"name": "r²SCAN, with Bader's analysis of the density", "program": "our DFT code", "known_error": "In our tests on over 100 crystals, our DFT code's and VASP's mean charges of an element differed by 0.01 e in the median, and by about 0.3 e at most, in perchlorates, where our DFT code's match a calculation with all the electrons."}, "notes": ["Sites are numbered by element in the order of the structure's list, and are given only where an element's atoms differ by 0.05 e or more.", "A Bader charge is not an oxidation state: in a salt it's usually smaller, and in an alloy it also counts how the atoms share the space.", "Our own script averages the atoms' charges, and gives any maximum of the density on a bond between two like atoms of a non-metal or metalloid to those atoms.", "Electrons between the atoms, as in an electride, count as an atom's unless the density has a maximum there."], "values": {"mean_charges_e": {"Mo": 0.75, "Ni": -0.19, "Zn": 0.36}, "charges_of_unlike_sites_e": {"Ni1": -0.22, "Ni2": -0.15, "Ni3": -0.19, "Ni4": -0.18}, "mean_basin_volumes_Å3": {"Mo": 12.9, "Ni": 11.1, "Zn": 10.5}}, "structure": {"cell": {"a": 4.09, "b": 5.035, "c": 4.377}, "sites": [["Mo", "1a", 0, 0, 0], ["Ni", "1b", 0, 0.5, 0.0113], ["Ni", "1c", 0.5, 0, 0.6549], ["Ni", "2g", 0, 0.2504, 0.4999], ["Ni", "2h", 0.5, 0.2528, 0.1667], ["Zn", "1d", 0.5, 0.5, 0.6683]], "relaxed_in": "r²SCAN", "starting_structure": "a calculated one, made by putting other elements into a structure from the Materials Project or the Crystallography Open Database and relaxing it with the learned potential PET-OMat"}, "ground_state": {"method": "r²SCAN", "program": "our DFT code", "energy_above_hull_meV_per_atom": 55, "magnetic_order": "none"}, "notes_on_the_results": {"notes": ["The remaining notes are on the crystal's structure and ground state.", "The crystal lies 55 meV per atom above another structure of this formula, one from OQMD in space group P4/mmm."]}, "run_times": {"this_property": ["Our DFT code, r²SCAN single point with Bader charges (8 atoms, 960 k-points): 1.9 min on 4 vCPUs (Intel Xeon)."]}}